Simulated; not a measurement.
{"formula": "LiEu2IrO6", "space_group": "P2_1/c", "property": "surface energy and work function", "of": {"face": "(0 0 1)", "terminations": ["2 O, with LiIr at 0.35 Å beneath it as cut", "Eu2O2, with 2 O at 1.56 Å beneath it as cut"]}, "method": {"name": "r²SCAN on a slab", "program": "dft", "known_error": "In our r²SCAN tests on four faces of Fe and Ni, work functions were 0.25 to 1.0 eV too low, and Fe's mean surface energy matched measurement; other magnets' are untested."}, "notes": ["The slab was started in the crystal's magnetic order, and no other was tried at the face.", "Its f electrons can settle in other orbitals than the crystal's, which isn't checked directly. In our tests that moved a metal's surface energy by about 0.1 J/m², and made an oxide's far too high.", "The surface stress is rough: in our test on one face of a metal, it went from 0.8 to 1.9 N/m with the mesh and the thickness.", "The moments are sizes, for each element's outermost atoms, however deep those lie. Each is within a sphere whose radius is about 0.4 of its atom's shortest bond, so a change in that bond at the face changes the value by that alone.", "The cut breaks 19.5 Eu–O (2.34 to 2.67 Å), 3.2 Ir–O (1.93 Å) and 3.2 Li–O (2.03 Å) bonds per nm², for the two new faces together.", "The slab's two sides differ, so its energy and stress are their means, and any pair of numbers is in the order of the terminations.", "The slab is bare and stoichiometric. A learned potential (PET-OMat) chose its cut and starting positions, from which r²SCAN relaxed it, with its middle held. A reconstruction may have been missed, and no other thickness was tried.", "The values leave out spin–orbit coupling.", "The remaining notes are on the crystal's structure and ground state.", "r²SCAN can make the volume of a compound of divalent Eu 5% too small. It also binds trivalent Eu too weakly, by about 0.6 eV for each Eu atom beyond its usual error, in our test against measurement.", "The magnetic orders were compared without spin–orbit coupling, which is strong on Ir, and can change which is lowest.", "r²SCAN can give a metal moments that are too large, or that the real one lacks, and can choose the wrong order."], "caution": "Some of these results are doubtful; see the notes after them.", "values": {"mean_surface_energy_J_per_m2": 1.45, "work_function_eV": [5.94, 3.54], "mean_tensile_surface_stress_averaged_over_directions_N_per_m": 0.6, "outer_atoms_move_out_from_slab_middle_A": [{"O": {"least": -0.21, "greatest": 1.02}}, {"O": {"least": 0.12, "greatest": 0.23}, "Eu": -0.23}], "moment_within_spheres_of_topmost_atoms_μB": [{"Ir": 0.32, "Eu": 6.12}, {"Ir": 0.78, "Eu": 6.12}], "their_moment_within_spheres_in_the_crystal_μB": [{"Ir": 0.98, "Eu": 6.14}, {"Ir": 0.98, "Eu": 6.14}]}, "structure": {"cell": {"a": 5.421, "b": 5.679, "c": 9.337, "beta": 125}, "sites": [["Li", "2a", 0, 0, 0], ["Eu", "4e", 0.2361, 0.0618, 0.748], ["Ir", "2d", 0.5, 0, 0.5], ["O", "4e", 0.1583, 0.1848, 0.4557], ["O", "4e", 0.2704, 0.7095, 0.4518], ["O", "4e", 0.3463, 0.0263, 0.2557]], "relaxed_in": "r²SCAN", "starting_structure": "a measured one from the Crystallography Open Database", "slab": {"atoms": 40, "thickness_A": 15.3, "surface_cell": {"a": 5.42, "b": 5.68, "gamma": 90.0}}}, "ground_state": {"method": "r²SCAN", "program": "dft", "energy_above_hull_meV_per_atom": 0, "magnetic_order": "ferrimagnetic"}, "notes_on_the_results": {"notes": ["Relaxing moves O atoms by up to 1.5 Å, so the values are of a face that has rearranged, and may no longer end as it was cut.", "Another cut of this face gives 1.48 J/m².", "The remaining notes are on the crystal's structure and ground state.", "Its Eu has a moment of about 6 μB, which marks it as trivalent, or nearly so. The real trivalent ion has no moment in its ground state, since its orbital moment, which is left out here, cancels its spin. r²SCAN also puts its one empty majority-spin 4f level at or just above the Fermi level, which closes any real gap or makes it far too narrow.", "r²SCAN puts europium's filled 4f states too high, which often closes a gap, and then makes its magnetic order unreliable. In that functional the crystal's electrons nearly fill whole bands, so the real one may well be a semiconductor."]}, "run_times": {"this_property": ["The learned potential PET-OMat, first guess at the structure, which DFT may not use (20 atoms): 9 s on 4 vCPUs (Intel Xeon).", "The learned potential PET-OMat, screening and relaxations of candidate slabs, 3 runs (at most 96 atoms): from 2.2 min (1 face) to 7.0 min (14 faces) on 16 vCPUs, summing to 15 min.", "r²SCAN relaxation in a fixed cell, 5 runs (spin-polarised, cell with vacuum): from 2.7 min (40 atoms, 49 k-points, 6 steps) to 7.4 min (60 atoms, 28 k-points, 6 steps) on 16 vCPUs (AMD EPYC), summing to 22 min.", "r²SCAN single point, 8 runs (spin-polarised): from 71 s (20 atoms, 900 k-points) to 6.8 min (60 atoms, 60 k-points, cell with vacuum) on 16 vCPUs (AMD EPYC), summing to 27 min.", "Together these used 17 vCPU-hours.", "These runs were for 5 cuts of its faces together."]}}